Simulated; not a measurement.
{"formula": "K3Ca2MoO6", "space_group": "C2/m", "property": "relaxed structure and formation energy", "method": {"name": "r²SCAN+U (U = 2.7 eV on Mo)", "program": "dft", "known_error": "On oxides and halides with a U in our tests, it missed measured formation enthalpies by 0.03 eV per atom and volumes by 1% on average. Its competing phases and elements may have used any of our builds. Put on one zero, their energies agreed within 0.13 meV per atom in nine of ten, but about one magnetic run in fifty ended in another state."}, "notes": ["A learned potential took the relaxation's first steps, and DFT finished it. No distortion of lower symmetry was looked for, except any that an order of spins or orbitals brings, so the crystal may be unstable against one.", "The hull is built from a list of measured and predicted phases of these elements, in the same method. Most of those were relaxed by a learned potential and then loosely by DFT, which in a few left the potential's cell as it was.", "The energies of the metals with a U, and of O₂, F₂ and Cl₂, each have a shift that is fitted to measured formation enthalpies.", "A label such as K1 counts that element's sites, in the structure's order.", "The formation energy is relative to bcc K, fcc Ca, Mo's fitted energy and O₂'s fitted energy.", "Our list of phases has no other structure of this formula, so none was compared.", "Its gap is called direct or indirect in the zone of the magnetic cell, which is twice as large as the crystal's primitive cell and folds its bands.", "The gap in r²SCAN+U may be too narrow, but a U on Mo or W can also open a gap in a crystal that is really a metal.", "r²SCAN+U can choose the wrong magnetic order, or give one to a crystal that really has none.", "A U can give moments to a compound with one d electron that really has none, as it does the metal SrVO₃, and VO₂, whose ions really pair."], "caution": "Some of these results are doubtful; see the notes after them.", "structure": {"cell": {"a": 5.783, "b": 10.116, "c": 6.369, "beta": 107.67}, "sites": [["K", "2a", 0, 0, 0], ["K", "4g", 0, 0.3301, 0], ["Ca", "4h", 0, 0.1698, 0.5], ["Mo", "2d", 0, 0.5, 0.5], ["O", "4i", 0.2813, 0, 0.6786], ["O", "8j", 0.2108, 0.3526, 0.6869]], "relaxed_in": "r²SCAN+U (U = 2.7 eV on Mo)", "before_relaxation": {"source": "a calculated one from the Alexandria database", "space_group": "C2/m", "cell": {"a": 5.867, "b": 10.26, "c": 6.444, "beta": 107.68}, "sites": [["K", "2a", 0, 0, 0], ["K", "4g", 0, 0.3309, 0], ["Ca", "4h", 0, 0.1698, 0.5], ["Mo", "2d", 0, 0.5, 0.5], ["O", "4i", 0.2792, 0, 0.6794], ["O", "8j", 0.2111, 0.3522, 0.6869]]}}, "values": {"formation_energy_eV_per_atom": -2.386, "energy_above_hull_meV_per_atom": 32, "band_gap_eV": 1.55, "gap_is_direct": false, "least_direct_gap_eV": 1.57, "density_g_per_cm3": 3.64, "volume_Å3_per_atom": 14.79, "magnetic_order": "antiferromagnetic", "kind_of_order_is_decided_in_this_method": true, "net_moment_μB_per_formula_unit": 0.0, "dimensions_of_bonding": 3, "is_polar": false, "nearest_neighbours_Å": {"Mo–O": 1.94, "Ca–O": 2.33, "K–O": 2.64}, "neighbours": {"K1": "6 O (4 at 2.64 and 2 at 2.98 Å)", "K2": "6 O (2 at 2.64, 2 at 2.68 and 2 at 2.86 Å)", "Ca": "6 O (2 at 2.33, 2 at 2.34 and 2 at 2.40 Å) [CaO₆ octahedron, angles 72 to 100°]", "Mo": "6 O (2 at 1.94 and 4 at 2.06 Å) [MoO₆ octahedron]", "O1": "1 Mo at 1.94 Å, 2 Ca at 2.40 Å and 3 K (2 at 2.68 and 1 at 2.98 Å)", "O2": "1 Mo at 2.06 Å, 2 Ca at 2.33 and 2.34 Å and 3 K (2 at 2.64 and 1 at 2.86 Å)"}, "shortest_distances_of_other_pairs_Å": {"K–K": 3.31, "Ca–Ca": 3.32, "Ca–Mo": 3.34, "K–Ca": 3.57, "K–Mo": 3.59}, "lowest_mixture_of_other_formulas": [{"formula": "K4MoO5", "space_group": "P-1", "share_of_atoms": 0.556, "formation_energy_eV_per_atom": -1.992, "structure_is_from": "the Materials Project"}, {"formula": "CaO", "space_group": "Fm-3m", "share_of_atoms": 0.333, "formation_energy_eV_per_atom": -3.293, "structure_is_from": "the Materials Project"}, {"formula": "K2MoO4", "space_group": "C2/m", "share_of_atoms": 0.097, "formation_energy_eV_per_atom": -2.199, "structure_is_from": "the Materials Project"}, {"formula": "Mo", "share_of_atoms": 0.014}], "energy_above_that_mixture_meV_per_atom": 32}, "notes_on_the_results": {"notes": ["Through its 6 O, Ca shares edges with 3 Ca and 3 Mo. Through its 6 O, Mo shares edges with 6 Ca. That count leaves out K.", "The lowest calculated mixture of competing phases rests on the fitted energy of Mo, with which that metal's compounds are usually off by 0.1 eV for each of its atoms, and seldom by over 0.3. Alloys and other metal-rich compounds of Mo are left out in r²SCAN+U, and one of them might lower the mixture.", "Occupations of the d shells' natural orbitals, out of 1 for each spin, with U = 2.7 eV on Mo: Mo, majority 0.98, 0.41, 0.38, 0.34 × 2 and minority 0.38, 0.37, 0.29 × 2, 0.23.", "The electrons with a U may settle in several states, and this is the lowest that a search found in this cell."]}, "run_times": {"relaxation_and_ground_state": ["The learned potential PET-MAD, first guess at the structure, which DFT may not use (12 atoms): 8 s on 4 vCPUs (AMD EPYC).", "r²SCAN+U single point, 13 runs: from 10 s (12 atoms, 40 k-points, light settings) to 38 s (12 atoms, 60 k-points, spin-polarised) on 4 vCPUs (Intel Xeon), summing to 4.7 min.", "r²SCAN+U single point, 5 runs (spin-polarised): from 9 s (12 atoms, 240 k-points) to 34 s (24 atoms, 120 k-points) on 16 vCPUs, summing to 85 s.", "r²SCAN+U search for the lowest filling of the orbitals, 2 runs (spin-polarised, light settings): 30 s (24 atoms, 9 k-points) and 2.4 min (12 atoms, 18 k-points) on 4 vCPUs (Intel Xeon).", "r²SCAN+U relaxation (12 atoms, 60 k-points, spin-polarised, 9 steps): 41 s on 16 vCPUs (Intel Xeon).", "r²SCAN+U single point with band energies, 3 runs (24 atoms, 120 k-points, spin-polarised): from 12 s (bands at 17 k-points) to 67 s (bands at 59 k-points) on 16 vCPUs, summing to 2.2 min.", "Together these used 1.7 vCPU-hours."]}}